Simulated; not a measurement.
{"defect": "a vacancy of O", "place": "1.3 Å into the amorphous SiO₂ from interface 1, Si₃N₄ under SiO₂", "stack": "SiO₂ on Si₃N₄ (model 2)", "series": ["the O vacancy in a stack of SiO₂ on Si₃N₄ (model 2), by its depth at interface 1, Si₃N₄ under SiO₂"], "model": "The clean cell has 264 atoms and is 11.3 × 11.3 Å in the plane. It repeats 14 Å of amorphous Si₃N₄ and 12 Å of amorphous SiO₂, with no vacuum. The two glasses are one small, fully bonded network, of about 2.8 g/cm³ in the nitride and 2.3 in the oxide. 11% of the nitride's atoms are H, which its band edges and permittivity leave out. The cell is one of 48 networks that were annealed by switching bonds under a model of springs, with 17 H atoms on chosen sorts of site. The learned potential PET-MAD relaxed the lowest, and r²SCAN chose among eight for a low energy, a clean gap and a usual density. The cell was aged until 47 anneals and pushes with PET-MAD proposed nothing that r²SCAN put 0.01 eV lower. r²SCAN then relaxed its atoms and its period. A real interface has many local structures, and this is only one.", "method": "Plane-wave PAW DFT in our DFT code, with waves that fade out about a cutoff of 510 eV and end at 561, the one k-point (¼, ¼, ¼) and 0.01 eV of Gaussian smearing. The meta-GGA r²SCAN and the screened hybrid HSE06 each relaxed all the atoms, at a fixed lattice. The learned potential PET-MAD, which knows no charge, relaxed 48 starts near this site and proposed 8 forms. Rough neutral single points, and then the relaxed states' orbitals, suggested which charges could be stable with the Fermi level between about -1.6 and 4.7 eV on HSE06's scale below. No charge past ±4 was tried, nor past ±2 in a cell that differs from the clean one only by an O atom or an added H. r²SCAN relaxed the likeliest forms, and some that were built by rule, with the charge +2, +1, 0, −1 or −2. In each charge that it held, it also relaxed any new form among the lowest two that another learned potential found from those forms and 32 or more distortions. That search had two rounds, whose starts and forms are counted together, repeats included. The second had more and other distortions, and handed up to twice as many forms to r²SCAN. HSE06 relaxed the lowest of them and further starts, with the charge 0, −1 or −2. Each charge's lowest state was then solved again, in every functional, with a free spin and a search for lower electronic states. A charge counts only if it stays at the defect. Its periodic images are removed by this study's own solution of Komsa and Pasquarello's model, with a Gaussian charge and a fitted dipole between layers of calculated permittivity, lined up at the far atoms. As a check, HSE06 relaxed each state again in a cell of twice the area, without that search. A layer's band edges are calculated apart, in the same functional on a k-mesh, and lined up by the potential at its inner atoms. They are the bulk material's, and lack a thin layer's confinement, though a monolayer's are those of the lone sheet. A crystal's have r²SCAN's shift from spin–orbit coupling, which nothing else has, and a glass's lie in the tails of its bands. No energy has vibrations or temperature.", "known_errors": "Against 10 measured levels of dangling bonds at Si and SiC under SiO₂, HSE06 was 0.58 eV off on average (28% of the gap). That failed our check, as it did no better between like cases than predicting no change. On Si its +1/0 levels were on average 0.31 eV too low (28%), and its 0/−1 levels 0.13 eV too high (12%). On SiC those of a C adatom over a second-layer C, which may not be the measured centre, were 2.01 eV too high (62%). Against 46 measured levels of main-group defects in bulk crystals, placed in the middle of such stacks' channels, HSE06 gave a value for 43, and was 0.13 eV off on average (7% of the gap). That missed our marks, but beat predicting no change between like cases. Against 24 measured levels of transition metals placed likewise, HSE06 was 0.18 eV off on average (13% of the gap). That passed our check. Against 9 measured levels in insulators, which are less surely assigned, HSE06 gave a value for 7, and was 0.54 eV off on average (8% of the insulator's calculated gap), mostly too low. That missed our marks, but beat predicting no change between like cases. Against 36 measured valence offsets at insulators, HSE06 was 0.73 eV off on average (36% of their size), mostly too low. That missed our marks, but beat predicting no change between like cases. HSE06's isotropic hyperfine couplings were a median of 22% from 9 measured ones. That missed our marks, but beat predicting no change between like cases. This stack's HSE06 barrier for holes from amorphous Si₃N₄ into amorphous SiO₂, as a mean over its interfaces, is 0.03 eV (1%) over one laboratory's measurement. At the nitride's K centre (a dangling bond on Si with three N behind it), HSE06 had the neutral's spin on that Si, as measured, at 6 of 6 sites, and the measured negative U at 2 of 6 sites (with no value at 1). The mean of its two levels was 1.22 eV too low (27% of the gap). This is no independent check. A 4×4 k-mesh moved r²SCAN's formation energies of seven defects by up to 0.03 eV (about 1%) in a stack on Si that is 12 Å wide, and a Si vacancy's by 0.18 eV (about 5%) in one of 11 Å. The search for forms had one round unless the method says two, and it can miss a lower one, above all in a glass. After one round, a harder search put some charge over 0.1 eV lower in r²SCAN in 18 of 70 random defects, by 0.55 eV on average (19% of those formation energies) and up to 1.3. After two, a third round did so in 8 of 50 others, by 0.47 eV on average (23% of those formation energies) and up to 1.0. A state with fewer than two unpaired electrons had our DFT code's light search for lower electronic states, and its standard one lowered none of 180 such states. In 139 defects, VASP's r²SCAN levels on the same structures differed by 0.02 eV on average (0.8% of the first layer's HSE06 gap).", "notes": ["In HSE06 these atoms have left their sites in the clean stack, by up to 1.6 Å: in charge −1 and −2, O259. The energies and levels of such a charge include that rearrangement.", "The defect may have further levels in its own layer's wider gap, since a charge whose orbital lies in the bands of amorphous Si₃N₄ can't be kept on it here."], "conventions": "Edges, levels and orbitals count from each functional's own valence edge of amorphous Si₃N₄, where that layer comes nearest to the defect. A formation energy has the Fermi level there, and exchanges atoms with O₂ molecules. Atoms keep their numbers in the clean stack. The near atoms' places count from the defect's centre, with z across the layers. Each is at its periodic image nearest that, so a bond may cross the cell's edge. An IAO charge is an atom's charge in our DFT code's intrinsic atomic orbitals. A distortion includes any shift of whole layers against each other, which so small a cell can exaggerate.", "the_site_in_the_clean_stack_in_HSE06": {"atoms": [{"atom": "O243", "bonds_angstrom": ["Si 1.612", "Si 1.619"], "bond_angles_degrees": [158.7], "iao_charge": -0.91}], "distances_between_its_neighbours_angstrom": [3.17]}, "band_edges_eV": {"HSE06": {"amorphous Si₃N₄": {"valence": 0.0, "conduction": 4.44}, "amorphous SiO₂": {"valence": -2.73, "conduction": 4.74}}, "HISS": {"amorphous Si₃N₄": {"valence": 0.0, "conduction": 5.27}, "amorphous SiO₂": {"valence": -2.94, "conduction": 5.6}}, "TASK": {"amorphous Si₃N₄": {"valence": 0.0, "conduction": 4.51}, "amorphous SiO₂": {"valence": -2.66, "conduction": 5.84}}, "r²SCAN": {"amorphous Si₃N₄": {"valence": 0.0, "conduction": 3.55}, "amorphous SiO₂": {"valence": -2.49, "conduction": 3.87}}}, "lowest held charges as the Fermi level rises through the gap of amorphous Si₃N₄": {"HSE06": ["0", "−1", "−2"], "HISS": ["0", "−1", "−2"], "TASK": ["0", "−1", "−2"], "r²SCAN": ["0", "−1", "−2"]}, "charge_transition_levels": [{"charges": "0/−1", "eV": {"HSE06": 3.3, "HISS": 3.9, "TASK": 2.77, "r²SCAN": 2.54}, "against amorphous Si₃N₄": {"in the gap": ["HSE06", "HISS", "TASK", "r²SCAN"]}, "in_HSE06": {"both_charges_can_be_the_lowest": true, "mass_weighted_distortion_angstrom_root_u": 11.6, "note": "The two charges differ in their bonds, so the distortion and any relaxation energy include that rebonding, which may have a barrier.", "from the edges of amorphous Si₃N₄, eV": {"over_valence": 3.3, "under_conduction": 1.14}, "from the edges of amorphous SiO₂, eV": {"over_valence": 6.04, "under_conduction": 1.44}, "at the fixed atoms of charge −1": {"vertical_level_eV": 0.88, "relaxation_energy_eV": 2.42}, "eV in a cell of twice the area": 3.32}}, {"charges": "−1/−2", "eV": {"HSE06": 3.78, "HISS": 4.48, "TASK": 3.64, "r²SCAN": 3.2}, "against amorphous Si₃N₄": {"in the gap": ["HSE06", "HISS", "TASK", "r²SCAN"]}, "in_HSE06": {"both_charges_can_be_the_lowest": true, "mass_weighted_distortion_angstrom_root_u": 2.5, "from the edges of amorphous Si₃N₄, eV": {"over_valence": 3.78, "under_conduction": 0.66}, "from the edges of amorphous SiO₂, eV": {"over_valence": 6.52, "under_conduction": 0.96}, "at the fixed atoms of charge −1": {"vertical_level_eV": 4.82, "relaxation_energy_eV": 1.04}, "at the fixed atoms of charge −2": {"vertical_level_eV": 2.65, "relaxation_energy_eV": 1.13}, "eV in a cell of twice the area": 3.73}}], "U = E(q+1) + E(q−1) − 2E(q), in eV, by q": {"−1": {"HSE06": 0.48, "HISS": 0.59, "TASK": 0.87, "r²SCAN": 0.66}}, "charge_states": [{"charge": "0", "formation_energy_eV": {"HSE06": 5.87, "HISS": 6.35, "r²SCAN": 6.02}, "in_HSE06": {"net_spin_moment_mu_B": 0, "atoms": [{"atom": "Si169", "bonds_angstrom": {"O259": 1.667, "N43": 1.759, "N64": 1.797, "Si129": 2.583}, "bond_angles_degrees": [94.1, 100.4, 101.9, 110.6, 121.3, 130.5], "iao_charge": 1.17, "iao_charge_in_the_clean_stack": 1.67}, {"atom": "Si129", "bonds_angstrom": {"O197": 1.625, "O235": 1.645, "O242": 1.647, "Si169": 2.583}, "bond_angles_degrees": [103.1, 104.7, 108.0, 109.1, 112.9, 118.3], "iao_charge": 1.44, "iao_charge_in_the_clean_stack": 1.85}], "distances_across_the_defect_angstrom": {"Si169–Si129": 2.58}, "new_bonds_angstrom": {"Si129–Si169": 2.58}, "largest_move_of_a_host_atom_angstrom": {"within 5 Å": 0.43, "beyond": 0.18}, "included_correction_for_periodic_images_eV": 0.0, "near_atoms_angstrom": {"Si129": [1.18, -0.02, 0.48], "Si169": [-1.0, 0.53, -0.8], "O242": [1.16, -1.52, 1.15], "O197": [2.35, 0.05, -0.64], "O259": [-1.39, 2.03, -0.18], "O235": [1.7, 1.04, 1.63], "N64": [-0.78, 0.28, -2.56], "N43": [-2.58, -0.25, -0.76], "Si125": [2.92, 0.5, -2.09], "O200": [-2.69, 0.29, 2.47], "O211": [-1.06, 2.42, 2.6], "Si182": [-0.85, -1.23, -3.42], "Si192": [-2.96, -1.82, -1.38], "Si164": [1.33, -2.56, 2.4], "O215": [-0.33, 0.25, 3.85], "Si173": [-1.62, 1.11, 3.39], "O252": [2.46, -2.3, -2.02]}}, "change of HSE06's formation energy in a cell of twice the area, eV": -0.01}, {"charge": "−1", "formation_energy_eV": {"HSE06": 9.17, "HISS": 10.25, "r²SCAN": 8.55}, "in_HSE06": {"net_spin_moment_mu_B": 1, "atoms": [{"atom": "Si169", "bonds_angstrom": {"N64": 1.738, "N43": 1.762, "Si129": 2.543}, "bond_angles_degrees": [98.4, 120.7, 122.3], "iao_charge": 0.7, "iao_charge_in_the_clean_stack": 1.67}, {"atom": "Si129", "bonds_angstrom": {"O197": 1.62, "O242": 1.651, "O235": 1.661, "Si169": 2.543}, "bond_angles_degrees": [102.5, 103.5, 106.4, 110.5, 114.5, 118.7], "iao_charge": 1.42, "iao_charge_in_the_clean_stack": 1.85}, {"atom": "Si158", "bonds_angstrom": {"O259": 1.664, "O225": 1.669, "N43": 1.734, "N32": 1.754}, "bond_angles_degrees": [87.3, 103.0, 106.8, 117.5, 120.4, 122.0], "iao_charge": 1.63, "iao_charge_in_the_clean_stack": 1.64}, {"atom": "O219", "bonds_angstrom": {"Si124": 1.609, "Si100": 1.743}, "bond_angles_degrees": [93.6], "iao_charge": -0.96, "iao_charge_in_the_clean_stack": -0.91}, {"atom": "O259", "bonds_angstrom": {"Si158": 1.664, "Si163": 1.672}, "bond_angles_degrees": [95.2], "iao_charge": -0.92, "iao_charge_in_the_clean_stack": -0.9}], "distances_across_the_defect_angstrom": {"Si169–Si129": 2.54}, "new_bonds_angstrom": {"Si100–O219": 1.74, "Si129–Si169": 2.54, "Si158–O259": 1.66}, "broken_bonds_angstrom": {"Si158–O219": 3.04, "Si169–O259": 3.1}, "largest_move_of_a_host_atom_angstrom": {"within 5 Å": 1.5, "beyond": 0.66}, "hirshfeld_spins": {"Si169": 0.59, "Si129": 0.11}, "hyperfine_couplings_MHz": [{"atom": "Si169", "isotope": "Si-29", "isotropic": -612.7, "principal_values": [-757.4, -542.5, -538.2]}, {"atom": "Si129", "isotope": "Si-29", "isotropic": -214.9, "principal_values": [-234.3, -206.4, -204.0]}, {"atom": "Si158", "isotope": "Si-29", "isotropic": -16.8, "principal_values": [-18.8, -16.1, -15.4]}, {"atom": "N64", "isotope": "N-14", "isotropic": 12.6, "principal_values": [10.4, 10.6, 16.9]}], "localised_orbitals": [{"eV": 1.69, "spin": "up", "filling": 1.0, "share_on_the_near_atoms": 0.9, "largest_shares": {"Si169": 0.54, "Si129": 0.12}}, {"eV": 4.29, "spin": "down", "filling": 0.0, "share_on_the_near_atoms": 0.89, "largest_shares": {"Si169": 0.54, "Si129": 0.11}}, {"eV": 5.75, "spin": "down", "filling": 0.0, "share_on_the_near_atoms": 0.38, "largest_shares": {"Si129": 0.12, "Si169": 0.12, "N64": 0.04, "O235": 0.04}}], "included_correction_for_periodic_images_eV": 0.13, "near_atoms_angstrom": {"Si129": [1.28, -0.03, 0.43], "Si169": [-0.73, 0.47, -1.05], "O242": [1.25, -1.51, 1.15], "N43": [-2.33, -0.22, -0.73], "O235": [1.69, 1.06, 1.61], "O197": [2.53, 0.08, -0.6], "N64": [-0.67, 0.19, -2.76], "O259": [-2.8, 2.16, 0.53], "Si192": [-2.86, -1.72, -1.41], "Si158": [-3.44, 1.1, -0.58], "O200": [-2.66, 0.29, 2.52], "O211": [-1.02, 2.45, 2.61], "Si164": [1.3, -2.56, 2.38], "Si125": [3.08, 0.58, -2.04], "Si182": [-0.85, -1.31, -3.54], "O215": [-0.3, 0.28, 3.88], "Si173": [-1.59, 1.15, 3.39], "O252": [2.55, -2.22, -2.01], "Si163": [-2.7, 3.45, -0.52], "Si124": [-1.78, 0.79, -3.98], "N32": [-3.47, 2.44, -1.72], "O225": [-4.89, 0.33, -0.27], "O219": [-3.35, 0.83, -3.61], "Si100": [-3.39, 2.56, -3.48]}}, "change of HSE06's formation energy in a cell of twice the area, eV": 0.0, "higher_forms_without_the_electronic_search": {"r²SCAN": [{"eV_higher": 0.98, "net_spin_moment_mu_B": 1, "new_bonds_angstrom": {"N64–Si129": 1.65, "Si100–O219": 1.77, "Si158–O259": 1.67, "Si169–Si182": 2.35}, "broken_bonds_angstrom": {"N64–Si124": 4.14, "N64–Si182": 3.64, "Si158–O219": 3.01, "Si169–O259": 3.43}}, {"eV_higher": 1.08, "net_spin_moment_mu_B": 1}, {"eV_higher": 1.2, "net_spin_moment_mu_B": 1, "new_bonds_angstrom": {"N64–Si129": 1.76}, "broken_bonds_angstrom": {"N41–Si182": 2.91, "N64–Si124": 3.64}}, {"eV_higher": 1.3, "net_spin_moment_mu_B": 1, "new_bonds_angstrom": {"Si100–O219": 1.75, "Si158–O259": 1.67}, "broken_bonds_angstrom": {"Si158–O219": 3.1, "Si169–O259": 3.08}}]}}, {"charge": "−2", "formation_energy_eV": {"HSE06": 12.95, "HISS": 14.73, "r²SCAN": 11.75}, "in_HSE06": {"net_spin_moment_mu_B": 0, "atoms": [{"atom": "Si169", "bonds_angstrom": {"N64": 1.808, "N43": 1.862, "Si129": 2.626}, "bond_angles_degrees": [92.0, 112.9, 113.4], "iao_charge": 0.32, "iao_charge_in_the_clean_stack": 1.67}, {"atom": "Si129", "bonds_angstrom": {"O197": 1.656, "O242": 1.69, "O235": 1.711, "Si169": 2.626}, "bond_angles_degrees": [98.0, 101.8, 105.2, 106.4, 114.5, 127.1], "iao_charge": 1.24, "iao_charge_in_the_clean_stack": 1.85}, {"atom": "Si158", "bonds_angstrom": {"O259": 1.666, "O225": 1.679, "N43": 1.713, "N32": 1.768}, "bond_angles_degrees": [87.4, 104.3, 109.7, 116.9, 117.0, 121.3], "iao_charge": 1.61, "iao_charge_in_the_clean_stack": 1.64}, {"atom": "O219", "bonds_angstrom": {"Si124": 1.615, "Si100": 1.737}, "bond_angles_degrees": [93.7], "iao_charge": -0.97, "iao_charge_in_the_clean_stack": -0.91}, {"atom": "O259", "bonds_angstrom": {"Si158": 1.666, "Si163": 1.672}, "bond_angles_degrees": [94.6], "iao_charge": -0.92, "iao_charge_in_the_clean_stack": -0.9}], "distances_across_the_defect_angstrom": {"Si169–Si129": 2.63}, "new_bonds_angstrom": {"Si100–O219": 1.74, "Si129–Si169": 2.63, "Si158–O259": 1.67}, "broken_bonds_angstrom": {"Si158–O219": 3.06, "Si169–O259": 3.05}, "largest_move_of_a_host_atom_angstrom": {"within 5 Å": 1.63, "beyond": 0.68}, "localised_orbitals": [{"eV": 3.38, "spin": "both", "filling": 1.0, "share_on_the_near_atoms": 0.88, "largest_shares": {"Si169": 0.51, "Si129": 0.16}}], "included_correction_for_periodic_images_eV": 0.64, "near_atoms_angstrom": {"Si129": [1.23, -0.07, 0.39], "Si169": [-0.78, 0.78, -1.07], "O242": [1.37, -1.56, 1.17], "N43": [-2.35, -0.17, -0.76], "O235": [1.72, 1.02, 1.63], "O197": [2.57, 0.08, -0.58], "N64": [-0.7, 0.21, -2.79], "Si192": [-2.85, -1.67, -1.41], "O200": [-2.63, 0.27, 2.52], "Si158": [-3.47, 1.11, -0.6], "O211": [-1.0, 2.44, 2.6], "O259": [-2.94, 2.18, 0.56], "Si125": [3.08, 0.56, -2.03], "Si164": [1.34, -2.59, 2.39], "Si182": [-0.86, -1.28, -3.53], "Si173": [-1.57, 1.13, 3.37], "O215": [-0.28, 0.27, 3.87], "O252": [2.52, -2.24, -2.01], "Si163": [-2.7, 3.44, -0.52], "Si124": [-1.8, 0.81, -3.99], "N32": [-3.49, 2.47, -1.73], "O225": [-4.94, 0.34, -0.3], "O219": [-3.37, 0.85, -3.65], "Si100": [-3.4, 2.58, -3.5]}}, "change of HSE06's formation energy in a cell of twice the area, eV": -0.05, "higher_forms_without_the_electronic_search": {"r²SCAN": [{"eV_higher": 0.6, "net_spin_moment_mu_B": 0, "new_bonds_angstrom": {"N64–Si129": 1.85}, "broken_bonds_angstrom": {"N41–Si182": 2.9, "N64–Si124": 3.45}}, {"eV_higher": 0.89, "net_spin_moment_mu_B": 0, "new_bonds_angstrom": {"Si100–O219": 1.74, "Si158–O259": 1.67}, "broken_bonds_angstrom": {"Si158–O219": 3.13, "Si169–O259": 3.06}}, {"eV_higher": 1.77, "net_spin_moment_mu_B": 0}, {"eV_higher": 2.27, "net_spin_moment_mu_B": 0}]}}], "to_add_to_HSE06's_formation_energies_eV": {"with O from amorphous SiO₂ that is in equilibrium with the element Si": -4.29}, "charges_tried_and_not_held": {"r²SCAN": {"+2": "a hole lay in the stack's own filled states, wholly or in part", "+1": "a hole lay in the stack's own filled states, wholly or in part"}}, "agreement_of_the_functionals": {"formation_energies_of_one_sign": "3 of 3"}, "run_times": ["r²SCAN relaxation in our DFT code (264 atoms): 46 s on 16 vCPUs (AMD EPYC).", "search of the defect's forms with the learned potential PET-MAD, 2 runs (263 atoms): 292 to 419 s each on 16 vCPUs (AMD EPYC).", "r²SCAN single point with a search for lower states in our DFT code (264 atoms): 84 s on 16 vCPUs (AMD EPYC).", "r²SCAN rough single points on the proposed forms in our DFT code (263 atoms): 99 s on 16 vCPUs (AMD EPYC 9755).", "r²SCAN relaxation in our DFT code, 30 runs (263 to 264 atoms): 10 to 29 s each on one H100.", "relaxations with a learned potential, and not DFT, 6 runs (263 atoms): 8 to 16 s each on one shared H100.", "r²SCAN single point with a search for lower states in our DFT code, 5 runs (263 atoms): 10 to 14 s each on one H100.", "HSE06 relaxation in our DFT code, 2 runs (264 to 528 atoms): 16 to 35 s each on one H200.", "HSE06 single point with a search for lower states in our DFT code, 8 runs (263 to 264 atoms): 29 to 76 s each on one H100.", "HSE06 relaxation in our DFT code, 6 runs (263 to 527 atoms): 14 to 77 s each on one H100.", "HISS single point with a search for lower states in our DFT code, 3 runs (263 atoms): 42 to 44 s each on one H100.", "HISS single point with a search for lower states in our DFT code (264 atoms): 40 s on one H200.", "TASK single point with a search for lower states in our DFT code, 3 runs (263 atoms): 11 to 14 s each on one H100.", "TASK single point with a search for lower states in our DFT code (264 atoms): 91 s on 16 vCPUs (AMD EPYC)."]}